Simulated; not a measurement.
{"formula": "SrPd4In2Al", "space_group": "R-3m", "property": "relaxed structure and formation energy", "method": {"name": "r²SCAN", "program": "dft", "known_error": "On alloys and other crystals with few anions or none in our tests, it missed measured formation enthalpies by 0.05 eV per atom and volumes by 1.5% on average. Its competing phases and elements may have used any of our builds. Put on one zero, their energies agreed within 0.13 meV per atom in nine of ten, but about one magnetic run in fifty ended in another state."}, "notes": ["A learned potential took the relaxation's first steps, and DFT finished it. No distortion of lower symmetry was looked for, except any that an order of spins or orbitals brings, so the crystal may be unstable against one.", "The hull is built from a list of measured and predicted phases of these elements, in the same method. Most of those were relaxed by a learned potential and then loosely by DFT, which in a few left the potential's cell as it was.", "In our tests the cohesive energies of 22 transition metals missed by 0.4 eV per atom on average, and a compound carries its elements' errors in proportion.", "The states at the Fermi level are averaged over about 0.1 eV.", "A label such as Pd1 counts that element's sites, in the structure's order.", "Our list of phases has no other structure of this formula, so none was compared."], "values": {"formation_energy_eV_per_atom": -0.692, "energy_above_hull_meV_per_atom": 79, "cohesive_energy_eV_per_atom": 4.02, "band_gap_eV": 0.0, "states_at_fermi_level_per_eV_per_atom": 0.44, "unenhanced_sommerfeld_coefficient_mJ_per_K2_per_mol_of_atoms": 1.04, "density_g_per_cm3": 8.05, "volume_Å3_per_atom": 19.85, "magnetic_order": "none", "dimensions_of_bonding": 3, "is_polar": false, "nearest_neighbours_Å": {"Pd–Al": 2.45, "Pd–In": 2.65, "Sr–Pd": 3.32}, "neighbours": {"Sr": "8 Pd (6 at 3.32 and 2 at 3.70 Å) and 6 In at 3.62 Å", "Pd1": "3 Al at 2.73 Å, 4 In (1 at 2.79 and 3 at 2.87 Å), 6 Pd (3 at 3.06 and 3 at 3.08 Å) and 1 Sr at 3.70 Å", "Pd2": "1 Al at 2.45 Å, 3 In at 2.65 Å, 3 Pd at 3.08 Å and 3 Sr at 3.32 Å", "In": "7 Pd (3 at 2.65, 1 at 2.79 and 3 at 2.87 Å), 3 Al at 3.28 Å and 3 Sr at 3.62 Å", "Al": "8 Pd (2 at 2.45 and 6 at 2.73 Å) [cube]"}, "lowest_mixture_of_other_formulas": [{"formula": "SrPd3In2", "space_group": "P6mm", "share_of_atoms": 0.75, "formation_energy_eV_per_atom": -0.719, "structure_is_from": "our own calculations"}, {"formula": "PdAl", "space_group": "P2_13", "share_of_atoms": 0.25, "formation_energy_eV_per_atom": -0.926, "structure_is_from": "the Materials Project"}], "energy_above_that_mixture_meV_per_atom": 79}, "structure": {"cell": {"a": 4.515, "c": 26.978}, "sites": [["Sr", "3a", 0, 0, 0], ["Pd", "6c", 0, 0, 0.137], ["Pd", "6c", 0, 0, 0.4093], ["In", "6c", 0, 0, 0.2404], ["Al", "3b", 0, 0, 0.5]], "relaxed_in": "r²SCAN", "before_relaxation": {"source": "a calculated one from the Alexandria database", "space_group": "R-3m", "cell": {"a": 4.56, "c": 27.016}, "sites": [["Sr", "3a", 0, 0, 0], ["Pd", "6c", 0, 0, 0.1369], ["Pd", "6c", 0, 0, 0.4084], ["In", "6c", 0, 0, 0.2416], ["Al", "3b", 0, 0, 0.5]]}}, "notes_on_the_results": {"notes": ["The formation energy is relative to fcc Sr (ferromagnetic in r²SCAN, unlike the real metal; the moments lower that metal by about 8 meV per Sr atom), fcc Pd (ferromagnetic in r²SCAN, unlike the real metal; the moments lower that metal by about 10 meV per Pd atom), tetragonal In and fcc Al.", "No lower state came from starting with parallel spins."]}, "run_times": {"relaxation_and_ground_state": ["The learned potential PET-MAD, first guess at the structure, which DFT may not use (8 atoms): 12 s on 4 vCPUs (AMD EPYC).", "r²SCAN single point, 5 runs (8 atoms): from 11 s (256 k-points, light settings) to 27 s (722 k-points) on 4 vCPUs (Intel Xeon), summing to 93 s.", "r²SCAN relaxation (8 atoms, 256 k-points, 5 steps): 26 s on 4 vCPUs (Intel Xeon).", "r²SCAN relaxation (8 atoms, 722 k-points, 5 steps): 18 s on 16 vCPUs (Intel Xeon).", "r²SCAN single point with band energies (8 atoms, 338 k-points, bands at 156 k-points): 13 s on 16 vCPUs (Intel Xeon).", "Together these used 17 vCPU-minutes."]}}